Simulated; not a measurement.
{"formula": "PtRhSe4", "space_group": "P2/m", "property": "optical response and colour of a metal", "method": {"name": "r²SCAN+rVV10", "program": "dft", "known_error": "In our tests on 21 metals, its reflectance near 633 nm missed the measured one by 4 percentage points in the median, but by 19 to 28 in copper, TiN and AuAl₂, and in an earlier test by 38 in VN."}, "notes": ["The spectrum is that of independent particles, without local fields or spin–orbit coupling. The free electrons' damping isn't calculated, but taken as 0.1 eV. The transitions between bands are smeared by 0.1 eV, and their lifetimes, which would smooth peaks and dips, are left out.", "A reflectance is a flat surface's at normal incidence, and the colour is that of its mirror reflection in daylight. They and ε are means over polarisations. The film is free-standing and has that mean ε, and the sunlight is AM1.5G. The sphere is far smaller than the wavelength, and a value for a range is a mean over photon energy. The dip is the lowest clear local minimum from 390 to 750 nm, and its place is only rough.", "Local fields would change ε most for light polarised perpendicular to its layers.", "The lowest plasmon is taken as the first energy at which ε₁ rises through zero with an ε₂ under 2, or under 5 if that zero is sharp. The strongest peak of energy loss can lie far higher."], "values": {"unscreened_plasma_energy_of_free_electrons_eV": 4.0, "least_unscreened_plasma_energy_over_polarisations_eV": 3.22, "polarisation_of_plasmon_and_onset": "in the direction in which the crystal conducts best", "lowest_plasmon_eV": 5.61, "interband_onset_eV": null, "reflectance_percent": {"450 nm": 54, "550 nm": 49, "633 nm": 48, "650 nm": 48}, "permittivity_at_633_nm": {"ε1": 7.2, "ε2": 19}, "dip_in_reflectance": {"wavelength_nm": 720, "reflectance_percent": 47}, "interband_ε2": {"0.5 eV": 8.6, "0.75 eV": 20, "1 eV": 30, "1.25 eV": 22, "1.5 eV": 18, "2 eV": 19, "3 eV": 15, "5 eV": 6.0}, "colour_CIELAB": {"L*": 76, "a*": 0, "b*": -4, "C*": 4}, "sunlight_absorbed_by_an_opaque_piece_percent": 48, "daylight_through_a_10_nm_film_percent": 22, "width_of_hyperbolic_range_eV": 0.0, "absorption_of_a_small_sphere_in_water_um2_per_um3": {"400 to 700 nm": 13, "700 to 1350 nm": 5.7}, "mean_interband_ε2_from_800_to_2500_nm": 21}, "structure": {"cell": {"a": 5.016, "b": 3.705, "c": 6.426, "beta": 90.06}, "sites": [["Pt", "1a", 0, 0, 0], ["Rh", "1f", 0, 0.5, 0.5], ["Se", "2m", 0.2554, 0, 0.663], ["Se", "2n", 0.2556, 0.5, 0.171]], "relaxed_in": "r²SCAN+rVV10", "starting_structure": "a calculated one from the Alexandria database"}, "ground_state": {"method": "r²SCAN+rVV10", "program": "dft", "energy_above_hull_meV_per_atom": 18, "magnetic_order": "none"}, "notes_on_the_results": {"notes": ["The free electrons' plasma energy is 4.00 eV (4.4 along b, 4.3 nearly perpendicular to the ab plane and 3.2 at 4° from a). The plasmon is given for light polarised in the direction in which the crystal conducts best. That polarisation's ε₁ first rises through zero at 0.69 eV, but with an ε₂ of 26 that is too damped to count as a plasmon. The lowest zero that is sharp, or has little loss, is the plasmon at 5.61 eV.", "Up to 8 eV, the mean ε₂ of the transitions between bands has local peaks of 30 at 1.0 eV, 21 at 2.5 eV and 5.3 at 6.2 eV. For light polarised in the direction in which the crystal conducts best, the ε₂ of the transitions between bands is already over 1 at 0.3 eV, the lowest energy that is looked at, so no onset is given. A clear window, in which it stays under 1 just above the plasmon, is looked for only where the plasmon lies under 5 eV.", "At 633 nm, depending on the polarisation, the reflectance runs from 44 to 50%, a contrast of 5 points by the unrounded values.", "The absorption of a small sphere of it in water has no strong, clear peak between 0.5 and 5 eV, but rises to 76 μm² per μm³ by 5 eV. The sphere's plasmon needs ε₁ near −3.5 and a small ε₂.", "From 6.05 eV to 7.20 eV, ε₁ is negative for one polarisation and positive for another, and that is the widest of several such stretches. But to count as hyperbolic it has to be larger in size than ε₂ in both, and no such range is 0.05 eV wide. Within that stretch it comes nearest at 6.72 eV, where ε is −0.75 + 4.2i nearly perpendicular to the bc plane and 1.1 + 4.7i along b."]}, "run_times": {"this_property": ["r²SCAN+rVV10 single point with independent-particle optics (6 atoms, 480 k-points, 240-point k-mesh for the optics, 95 bands, k·p interpolation between the k-points): 75 s on 4 vCPUs (AMD EPYC)."]}}